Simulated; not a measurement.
{"formula": "Sc6BiAs3P2", "space_group": "C2/m", "property": "plasma frequency and Fermi velocity", "method": {"name": "r²SCAN", "program": "The DFT code and BoltzTraP2 26.3.1", "known_error": "In our tests on 28 metals, its plasma frequencies missed the measured ones by 13% in the median and were mostly too high, most of all in the magnets Fe and FeSn, at 1.7 and 2.6 times the measured."}, "notes": ["BoltzTraP2 interpolated the bands from 4730 irreducible k-points. The sums over the Fermi surface are at 300 K, without spin–orbit coupling. The plasma frequency is Drude's, unscreened. All electrons are taken to have one mean free path λ, which isn't calculated. Correlations that make electrons heavier are left out."], "values": {"plasma_frequency_eV": 2.43, "rms_fermi_velocity_1e5_m_per_s": 5.83, "resistivity_times_mean_free_path_1e-16_ohm_m2": 50.2, "lowest_plasma_frequency_eV": 2.32, "highest_plasma_frequency_eV": 2.54, "resistivity_times_mean_free_path_along_best_axis_1e-16_ohm_m2": 46.7, "resistivity_times_mean_free_path_along_worst_axis_1e-16_ohm_m2": 54.8}, "structure": {"cell": {"a": 16.956, "b": 3.885, "c": 7.84, "beta": 102.9}, "sites": [["Sc", "4i", 0.1703, 0, 0.58], ["Sc", "4i", 0.1759, 0, 0.0961], ["Sc", "4i", 0.4955, 0, 0.7281], ["Bi", "2a", 0, 0, 0], ["As", "2c", 0, 0, 0.5], ["As", "4i", 0.3363, 0, 0.1683], ["P", "4i", 0.3315, 0, 0.6633]], "relaxed_in": "r²SCAN", "starting_structure": "a calculated one from the Alexandria database"}, "ground_state": {"method": "r²SCAN", "program": "dft", "energy_above_hull_meV_per_atom": 47, "magnetic_order": "none"}, "notes_on_the_results": {"notes": ["The plasma frequency is 2.54 eV at 4° from a, 2.43 along b and 2.32 at 4° from the normal to the ab plane, with a root mean square of 2.43. On their own k-mesh, these sums have 0.14 states per eV and atom at the Fermi level.", "The resistivity times λ is 46.7 × 10⁻¹⁶ Ω m² at 3° from a, 49.8 along b and 54.8 at 3° from the normal to the ab plane, with a harmonic mean of 50.2."]}, "run_times": {"this_property": ["r²SCAN single point with band energies, 12 runs (12 atoms, 200 k-points): from 15 s (bands at 82 k-points) to 61 s (bands at 1,576 k-points) on 16 vCPUs (AMD EPYC), summing to 6.8 min.", "BoltzTraP2, band interpolation and Boltzmann transport, 4 runs (12 atoms, 5 bands): from 4 s (82 irreducible k-points) to 24 s (1,926 irreducible k-points) on 4 vCPUs (AMD EPYC), summing to 37 s.", "BoltzTraP2, band interpolation and Boltzmann transport (12 atoms, 5 bands, 4,730 irreducible k-points): 93 s on 32 vCPUs (AMD EPYC).", "Together these used 2.7 vCPU-hours."]}}